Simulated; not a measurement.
{"formula": "In2GaF5", "space_group": "I4mm", "property": "relaxed structure and formation energy", "method": {"name": "r²SCAN+rVV10", "program": "dft", "known_error": "On layered crystals in our tests, it missed measured formation enthalpies by 0.08 eV per atom and volumes by 1.9% on average; but in 131 F-rich crystals, r²SCAN+rVV10, mostly without a U, made every volume smaller than the measured one, by 6% on average. Its competing phases and elements may have used any of our builds. Put on one zero, their energies agreed within 0.13 meV per atom in nine of ten, but about one magnetic run in fifty ended in another state."}, "notes": ["A learned potential took the relaxation's first steps, and DFT finished it. No distortion of lower symmetry was looked for, except any that an order of spins or orbitals brings, so the crystal may be unstable against one.", "The hull is built from a list of measured and predicted phases of these elements, in the same method. Most of those were relaxed by a learned potential and then loosely by DFT, which in a few left the potential's cell as it was.", "A label such as F1 counts that element's sites, in the structure's order.", "The formation energy is relative to fcc In, α-Ga and F₂ molecules.", "The gap of a halide in r²SCAN+rVV10 is typically 25 to 35% too narrow, by our tests."], "values": {"formation_energy_eV_per_atom": -2.299, "energy_above_hull_meV_per_atom": 122, "cohesive_energy_eV_per_atom": 3.89, "band_gap_eV": 2.73, "gap_is_direct": false, "least_direct_gap_eV": 2.9, "density_g_per_cm3": 4.33, "volume_Å3_per_atom": 18.91, "magnetic_order": "none", "dimensions_of_bonding": 2, "is_polar": true, "nearest_neighbours_Å": {"Ga–F": 1.79, "In–F": 2.54}, "neighbours": {"In": "6 F (4 at 2.54 and 2 at 3.00 Å)", "Ga": "5 F (1 at 1.79 and 4 at 1.87 Å) [GaF₅ square pyramid]", "F1": "1 Ga at 1.79 Å and 4 In at 3.00 Å", "F2": "1 Ga at 1.87 Å and 2 In at 2.54 Å"}, "shortest_distances_of_other_pairs_Å": {"In–Ga": 3.53}, "lowest_mixture_of_other_formulas": [{"formula": "InGaF6", "space_group": "R-3", "share_of_atoms": 0.667, "formation_energy_eV_per_atom": -2.895, "structure_is_from": "Alexandria"}, {"formula": "GaF3", "space_group": "R-3c", "share_of_atoms": 0.167, "formation_energy_eV_per_atom": -2.944, "structure_is_from": "the Materials Project"}, {"formula": "In", "share_of_atoms": 0.167}], "energy_above_that_mixture_meV_per_atom": 122}, "structure": {"cell": {"a": 5.852, "c": 8.836}, "sites": [["In", "4b", 0, 0.5, 0], ["Ga", "2a", 0, 0, 0.2232], ["F", "2a", 0, 0, 0.4259], ["F", "8c", 0.2166, 0.2166, 0.1638]], "relaxed_in": "r²SCAN+rVV10", "before_relaxation": {"source": "a calculated one from the Alexandria database", "space_group": "I4mm", "cell": {"a": 6.17, "c": 9.335}, "sites": [["In", "4b", 0, 0.5, 0], ["Ga", "2a", 0, 0, 0.207], ["F", "2a", 0, 0, 0.4011], ["F", "8c", 0.2092, 0.2092, 0.1502]]}}, "notes_on_the_results": {"notes": ["Through its 6 F, In shares edges with 4 In and 2 Ga, and corners with 2 In (In–F–In 155°) and 2 Ga. Through its 5 F, Ga shares edges with 4 In, and corners with 4 In.", "The strongest bonds, judged by their lengths, form layers, and the shortest contact between those is In–F at 3.00 Å.", "Another structure of this formula, one from Alexandria in space group C2/c, lies 86 meV per atom below the crystal. That structure has a formation energy of −2.385 eV per atom and 16.6 Å³ per atom, and is listed with 16 atoms in its primitive cell. On its own mesh of k-points, that structure's gap is 2.5 eV in r²SCAN+rVV10.", "No moments survive from a start with parallel spins.", "The band gap is indirect, from the zone-boundary point k = (0, 0, 1) to the zone-boundary point k = (0.5, 0.5, 0). The least direct gap lies at the zone-boundary point k = (0, 0, 1). Here k is in the reciprocal axes of the conventional cell."]}, "run_times": {"relaxation_and_ground_state": ["The learned potential PET-MAD, first guess at the structure, which DFT may not use (8 atoms): 17 s on 4 vCPUs (AMD EPYC).", "r²SCAN+rVV10 single point (8 atoms, 75 k-points, spin-polarised): 10 s on 4 vCPUs (AMD EPYC).", "r²SCAN+rVV10 relaxation (8 atoms, 75 k-points, 8 steps): 18 s on 4 vCPUs (AMD EPYC).", "r²SCAN+rVV10 relaxation (8 atoms, 245 k-points, 2 steps): 8 s on 16 vCPUs (AMD EPYC).", "r²SCAN+rVV10 single point with band energies, 3 runs (8 atoms, 75 k-points): from 8 s (bands at 6 k-points) to 12 s (bands at 61 k-points) on 4 vCPUs (AMD EPYC), summing to 29 s.", "Together these used 7.1 vCPU-minutes."]}}